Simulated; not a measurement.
{"step": "SiHCH3* → CH3* + SiH*", "face": "TaSi₂(10-12)", "about": "Part of a network of reactions for the thermal atomic layer deposition of TaSi2 on itself. The slab was cut from the crystal at rev-vdW-DF2's lattice (a = 4.800, c = 6.586 Å), and is 7.6 Å thick, with its lowest 52% of atoms held and Si outermost. In rev-vdW-DF2 it had the lowest surface energy of 24 endings of 6 low-index faces that aren't polar, each in its smallest cell, at chemical potentials midway between those of the film's equilibria with its two neighbouring solids. In rev-vdW-DF2's tests of this slab with Cl, CO and an adatom, a finer k-mesh than the energies' moved an energy of adsorption by up to 0.009 eV (0.6%), a wider cell (where the site was the same) by 0.01 eV (0.7%), and more held layers by 0.06 eV (3.8%), where the percentages are of those energies' mean size.", "method": "Plane-wave PAW DFT in our DFT code. rev-vdW-DF2 made the structures and vibrations, from starts that learned potentials proposed, and r²SCAN+rVV10, optB88-vdW and RPBE are single points on those structures. optB88-vdW is close kin to rev-vdW-DF2, so their agreement shows little, and RPBE has no dispersion, so it binds large fragments too weakly. A star marks what is adsorbed. Each fragment is alone in its cell on a clean face, where a film that grows is crowded and rough. Energies are electronic, with no zero-point energy unless they say so. The slab is Ta27Si60, with its lowest 45 atoms held, in a cell of 1.53 nm² by 25 Å, with a dipole correction. Its k-mesh is 2×2 shifted for structures and 3×3 shifted for energies, which are extrapolated from a Gaussian smearing of 0.2 eV. Each energy had a search for lower electronic states. rev-vdW-DF2's also tested for a magnet, and the other methods have spin only where it found one. Wavenumbers are with the slab held still, so by the reduced mass the stretch of a bond to one of its atoms is too low, by up to about half where that atom is much the lighter. Reactants and products are each at their lowest found, and apart, from runs that aren't among those timed here. Atoms count as bonded within 1.22 times the sum of their covalent radii plus 0.1 Å, and hollows of different stacking aren't told apart.", "search": "The learned potential PET-MAD began 18 scans and 40 guesses with the bonds half made, and refined the lowest, which it also tried at 24 other places. Another learned potential climbed from 32 copies of the lowest tops. DFT tried 3 of the lowest paths, and a lower one may exist. Moves between sites and conformers are taken to be faster than the step. One calculator jumped between all these structures, which is the likely cause of any warning on its trajectory's energy.", "known_errors": ["Against 15 barriers of small molecules on Ru, Rh, Ir and NiAl, derived from measurements (three are those of functionals that match molecular beams, one of them RPBE), the mean absolute error was 0.41 eV (46% of the mean size) in rev-vdW-DF2, 0.50 (55%) in r²SCAN+rVV10, 0.35 (39%) in optB88-vdW and 0.16 (18%) in RPBE. On average rev-vdW-DF2 put the 7 from the gas 0.56 eV (77%) too low, the 5 splittings on the surface 0.29 eV (31%) too low and the 3 recombinations 0.28 eV (22%) too high. In rev-vdW-DF2, 29 differences between them of over 0.2 eV (0.87 on average) were 58% off, and 86% had the right sign. So rev-vdW-DF2 missed our pass mark (0.2 eV and 25%, with differences under 50% off and 85% right in sign). RPBE met it. Trends between faces are barely tested. No measured case had a halogen, a precursor or a large ligand, or was on Mo or a silicide.", "A random 162 steps were searched again on PET-MAD alone, about three times as hard and from another seed. In rev-vdW-DF2 its top was over 0.1 eV lower (about 14% of a typical barrier) in 24, and that much higher in 11. Only 10 of the lower ones were converged saddles that lead to the products, and those were at most 0.5 eV lower.", "As a test of the program alone, VASP made r²SCAN+rVV10 single points on the same structures for 1099 steps of smaller fragments without spin. Its barriers differed from our DFT code's by a mean 0.004 eV (0.6% of their mean size), and by at most 0.03."], "outcome": "The top is a saddle that was converged on DFT's forces, with a negative curvature along its mode. DFT relaxations from its two sides gave the structures before and after it. Those could stop at 0.05 eV/Å, so either may be a shelf and no true minimum.", "top_above_the_reactants_eV": {"rev-vdW-DF2": 1.27, "r²SCAN+rVV10": 1.37, "optB88-vdW": 1.36, "RPBE": 1.26, "range": "0.11 eV, 8% of their mean size (0.10 eV without RPBE)"}, "reaction_energy_eV": {"rev-vdW-DF2": 0.1, "r²SCAN+rVV10": -0.01, "optB88-vdW": 0.21, "RPBE": 0.17, "range": "0.22 eV, 180% of their mean size (0.22 eV without RPBE)", "signs": "too near zero to tell"}, "rates": {"about": "By transition-state theory, at kT/h over the highest in free energy of the top and the two sides, with no tunnelling, diffusion or count of equivalent paths. Where two fragments meet, a constant is per site, and is to be multiplied by both coverages. The adsorbate's atoms vibrate harmonically on a rigid slab, with imaginary modes and those under 50 cm⁻¹ raised to that, which understates the entropy of what is loosely bound.", "°C": [200, 300, 400], "forward": {"rev-vdW-DF2_zero_point_change_to_the_top_eV": -0.03, "rev-vdW-DF2_prefactor_over_the_top_at_300_°C_per_s": "1.3e+12", "log10_rate_constant_per_s": {"rev-vdW-DF2": [-1.1, 1.3, 2.9], "r²SCAN+rVV10": [-2.2, 0.3, 2.1], "optB88-vdW": [-2.0, 0.5, 2.2], "RPBE": [-1.0, 1.3, 3.0], "range": [1.2, 1.0, 0.9], "range_without_RPBE": [1.1, 1.0, 0.8]}}, "backward": {"rev-vdW-DF2_zero_point_change_to_the_top_eV": 0.0, "rev-vdW-DF2_prefactor_over_the_top_at_300_°C_per_s": "6.0e+12", "log10_rate_constant_per_s": {"rev-vdW-DF2": [0.4, 2.6, 4.1], "r²SCAN+rVV10": [-1.9, 0.7, 2.5], "optB88-vdW": [0.5, 2.7, 4.2], "RPBE": [1.2, 3.2, 4.6], "range": [3.1, 2.5, 2.1], "range_without_RPBE": [2.4, 2.0, 1.7]}}}, "in_rev-vdW-DF2": {"apart": {"SiHCH3*": "Si to 1 Si and 2 Ta; H to 1 Ta", "CH3*": "C to 1 Si and 1 Ta; H to 1 Ta", "SiH*": "Si to 2 Si and 2 Ta"}, "along_the_path": {"before": {"eV_against_the_top_on_the_structures_mesh": -0.61, "parting_C1–Si5_Å": 1.9, "bonded": "Si to 2 Si and 2 Ta"}, "top": {"eV_against_the_top_on_the_structures_mesh": 0.0, "parting_C1–Si5_Å": 2.44, "bonded": "C to 1 Ta; Si to 2 Si and 2 Ta"}, "after": {"eV_against_the_top_on_the_structures_mesh": -1.08, "parting_C1–Si5_Å": 3.88, "bonded": "C to 1 Si and 1 Ta; H to 1 Ta; Si to 3 Si and 2 Ta"}}, "at_the_top": {"bonds_to_the_slab_Å": {"C1–Ta(s)": [2.48], "Si5–Si(s)": [2.52, 2.54], "Si5–Ta(s)": [2.59, 2.7]}, "own_bonds_Å": {"C1–H2": 1.1, "C1–H3": 1.1, "C1–H4": 1.1, "Si5–H6": 1.5}, "bader_charge_e": -0.38, "bader_charges_e": {"C1": -0.46, "H2": 0.02, "H3": -0.0, "H4": 0.01, "Si5": 0.67, "H6": -0.61}, "work_function_eV": {"clean": 4.94, "with_it": 4.69}, "d_band_centre_of_the_bonded_atoms_when_clean_eV": 0.62, "largest_move_of_a_slab_atom_Å": 0.17, "wavenumbers_cm-1": "148i 136 183 215 292 315 333 492 596 684 730 1171 1385 1400 2104 2904 2972 3003", "structure_Å": "C1 0.00 0.00 1.77; H2 1.10 -0.08 1.71; H3 -0.19 0.93 2.34; H4 -0.36 -0.85 2.37; Si5 -2.19 0.65 0.90; H6 -2.50 0.75 2.36; Ta(s) -0.42 -0.45 -0.63; Ta(s) -1.84 2.39 -1.13; Si(s) -4.23 1.35 -0.41; Si(s) -2.80 -1.63 -0.02"}}, "doubts": ["Some of these results are doubtful; see the notes after them."], "notes_on_the_results": {"doubts": ["SiHCH3* moves an atom of the slab by 1.1 Å, so it doesn't simply lie on the face as that was cut."]}, "run_times": ["a search for a fragment's poses with the learned potential PET-MAD (93 atoms): 254 s on 16 vCPUs (AMD EPYC).", "a search for a step's saddles with the learned potential PET-MAD (93 atoms): 1,277 s on 16 vCPUs (AMD EPYC).", "rev-vdW-DF2 search for a saddle and its ends in our DFT code, with the learned potential PET-MAD choosing the steps (93 atoms): 3,673 s on 16 vCPUs (Intel Xeon).", "rev-vdW-DF2 relaxation of a slab in our DFT code (87 atoms): 36 s on 16 vCPUs (AMD EPYC).", "rev-vdW-DF2 single point on a slab in our DFT code, with a search for lower electronic states, 3 runs (87 to 93 atoms): 24 to 1,164 s each on 16 vCPUs (AMD EPYC, Intel Xeon).", "r²SCAN+rVV10 single point on a slab in our DFT code, with a search for lower electronic states, 2 runs (87 to 93 atoms): 135 to 1,211 s each on 16 vCPUs (AMD EPYC, Intel Xeon).", "optB88-vdW single point on a slab in our DFT code, with a search for lower electronic states, 2 runs (87 to 93 atoms): 43 to 115 s each on 16 vCPUs (AMD EPYC).", "RPBE single point on a slab in our DFT code, with a search for lower electronic states, 2 runs (87 to 93 atoms): 48 to 147 s each on 16 vCPUs (AMD EPYC, Intel Xeon).", "searches for saddles and their ends with a learned potential, and not DFT (93 atoms): 53 s on one shared H100.", "rev-vdW-DF2 force constants of an adsorbate by finite differences in our DFT code (93 atoms): 1,478 s on 16 vCPUs (Intel Xeon)."]}